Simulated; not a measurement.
{"step": "AlH(CH3CH(CH3)O)* → AlH* + CH3CH(CH3)O*", "face": "Al₃Ti(110)", "about": "Part of a network of reactions for the thermal atomic layer deposition of Al3Ti on itself. The slab was cut from the crystal at rev-vdW-DF2's lattice (a = 3.833, c = 8.610 Å), and is 8.1 Å thick, with its lowest 57% of atoms held and Al outermost. In rev-vdW-DF2 it had the lowest surface energy of 23 endings of 9 low-index faces that aren't polar, each in its smallest cell, at chemical potentials midway between those of the film's equilibria with its two neighbouring solids. In rev-vdW-DF2's tests of this slab with Cl, CO and an adatom, a finer k-mesh than the energies' moved an energy of adsorption by up to 0.03 eV (1.9%), a wider cell (where the site was the same) by 0.007 eV (0.5%), and more held layers by 0.07 eV (4.5%), where the percentages are of those energies' mean size.", "method": "Plane-wave PAW DFT in our DFT code. rev-vdW-DF2 made the structures and vibrations, from starts that learned potentials proposed, and r²SCAN+rVV10, optB88-vdW and RPBE are single points on those structures. optB88-vdW is close kin to rev-vdW-DF2, so their agreement shows little, and RPBE has no dispersion, so it binds large fragments too weakly. A star marks what is adsorbed. Each fragment is alone in its cell on a clean face, where a film that grows is crowded and rough. Energies are electronic, with no zero-point energy unless they say so. The slab is Al66Ti18, with its lowest 48 atoms held, in a cell of 1.40 nm² by 25 Å, with a dipole correction. Its k-mesh is 2×2 shifted for structures and 3×3 shifted for energies, which are extrapolated from a Gaussian smearing of 0.2 eV. Each energy had a search for lower electronic states. rev-vdW-DF2's also tested for a magnet, and the other methods have spin only where it found one. Wavenumbers are with the slab held still, so by the reduced mass the stretch of a bond to one of its atoms is too low, by up to about half where that atom is much the lighter. Reactants and products are each at their lowest found, and apart, from runs that aren't among those timed here. Atoms count as bonded within 1.22 times the sum of their covalent radii plus 0.1 Å, and hollows of different stacking aren't told apart.", "search": "The learned potential PET-MAD began 18 scans and 40 guesses with the bonds half made, and refined the lowest, which it also tried at 24 other places. Another learned potential climbed from 32 copies of the lowest tops. DFT tried 3 of the lowest paths, and a lower one may exist. Moves between sites and conformers are taken to be faster than the step. One calculator jumped between all these structures, which is the likely cause of any warning on its trajectory's energy.", "known_errors": ["Against 15 barriers of small molecules on Ru, Rh, Ir and NiAl, derived from measurements (three are those of functionals that match molecular beams, one of them RPBE), the mean absolute error was 0.41 eV (46% of the mean size) in rev-vdW-DF2, 0.50 (55%) in r²SCAN+rVV10, 0.35 (39%) in optB88-vdW and 0.16 (18%) in RPBE. On average rev-vdW-DF2 put the 7 from the gas 0.56 eV (77%) too low, the 5 splittings on the surface 0.29 eV (31%) too low and the 3 recombinations 0.28 eV (22%) too high. In rev-vdW-DF2, 29 differences between them of over 0.2 eV (0.87 on average) were 58% off, and 86% had the right sign. So rev-vdW-DF2 missed our pass mark (0.2 eV and 25%, with differences under 50% off and 85% right in sign). RPBE met it. Trends between faces are barely tested. No measured case had a halogen, a precursor or a large ligand, or was on Mo or a silicide.", "In all 26 whole reactions that were checked against tabulated enthalpies (of metal halides, carbonyls and RuO₄), all four methods put the way from the gaseous precursor to the film too far uphill, by a mean 1.6 to 1.9 eV a molecule (47% to 57% of the mean size). Their spread doesn't show this error, and how it's shared among the steps is unknown.", "A random 162 steps were searched again on PET-MAD alone, about three times as hard and from another seed. In rev-vdW-DF2 its top was over 0.1 eV lower (about 14% of a typical barrier) in 24, and that much higher in 11. Only 10 of the lower ones were converged saddles that lead to the products, and those were at most 0.5 eV lower.", "As a test of the program alone, VASP made r²SCAN+rVV10 single points on the same structures for 1099 steps of smaller fragments without spin. Its barriers differed from our DFT code's by a mean 0.004 eV (0.6% of their mean size), and by at most 0.03."], "outcome": "The top is a saddle that was converged on DFT's forces, with a negative curvature along its mode. DFT relaxations from its two sides gave the structures before and after it. Those could stop at 0.05 eV/Å, so either may be a shelf and no true minimum.", "top_above_the_reactants_eV": {"rev-vdW-DF2": 0.53, "r²SCAN+rVV10": 0.59, "optB88-vdW": 0.54, "RPBE": 0.64, "range": "0.11 eV, 19% of their mean size (0.06 eV without RPBE)"}, "reaction_energy_eV": {"rev-vdW-DF2": 0.42, "r²SCAN+rVV10": 0.44, "optB88-vdW": 0.44, "RPBE": 0.43, "range": "0.02 eV, 5% of their mean size (0.02 eV without RPBE)", "signs": "agree"}, "rates": {"about": "By transition-state theory, at kT/h over the highest in free energy of the top and the two sides, with no tunnelling, diffusion or count of equivalent paths. Where two fragments meet, a constant is per site, and is to be multiplied by both coverages. The adsorbate's atoms vibrate harmonically on a rigid slab, with imaginary modes and those under 50 cm⁻¹ raised to that, which understates the entropy of what is loosely bound.", "°C": [200, 300, 400], "forward": {"rev-vdW-DF2_zero_point_change_to_the_top_eV": -0.04, "rev-vdW-DF2_prefactor_over_the_top_at_300_°C_per_s": "2.2e+12", "log10_rate_constant_per_s": {"rev-vdW-DF2": [7.1, 8.0, 8.7], "r²SCAN+rVV10": [6.4, 7.5, 8.2], "optB88-vdW": [6.9, 7.9, 8.6], "RPBE": [5.9, 7.0, 7.8], "range": [1.2, 1.0, 0.9], "range_without_RPBE": [0.7, 0.5, 0.5]}}, "backward": {"rev-vdW-DF2_zero_point_change_to_the_top_eV": -0.01, "rev-vdW-DF2_prefactor_over_the_top_at_300_°C_per_s": "1.4e+12", "log10_rate_constant_per_s": {"rev-vdW-DF2": [11.0, 11.2, 11.4], "r²SCAN+rVV10": [10.6, 10.8, 11.0], "optB88-vdW": [11.1, 11.3, 11.4], "RPBE": [10.0, 10.4, 10.6], "range": [1.1, 0.9, 0.8], "range_without_RPBE": [0.5, 0.5, 0.4]}}}, "in_rev-vdW-DF2": {"apart": {"AlH(CH3CH(CH3)O)*": "Al to 4 Al and 1 Ti; O to 1 Al", "AlH*": "Al to 4 Al and 1 Ti", "CH3CH(CH3)O*": "O to 2 Al"}, "along_the_path": {"before": {"eV_against_the_top_on_the_structures_mesh": -0.21, "parting_Al1–O12_Å": 2.06, "bonded": "Al to 4 Al and 1 Ti; O to 2 Al"}, "top": {"eV_against_the_top_on_the_structures_mesh": 0.0, "parting_Al1–O12_Å": 3.13, "bonded": "Al to 3 Al and 1 Ti; O to 2 Al"}, "after": {"eV_against_the_top_on_the_structures_mesh": -0.09, "parting_Al1–O12_Å": 4.09, "bonded": "Al to 5 Al and 1 Ti; O to 2 Al"}}, "at_the_top": {"bonds_to_the_slab_Å": {"Al1–Al(s)": [2.58, 2.65, 2.69], "Al1–Ti(s)": [2.79], "O12–Al(s)": [1.9, 1.94]}, "own_bonds_Å": {"C2–C6": 1.52, "C6–C8": 1.52, "C6–O12": 1.47, "Al1–H13": 1.6}, "bader_charge_e": -1.38, "bader_charges_e": {"Al1": 0.3, "C2": 0.02, "C6": 0.43, "C8": 0.02, "O12": -1.45}, "work_function_eV": {"clean": 4.3, "with_it": 4.03}, "d_band_centre_of_the_bonded_atoms_when_clean_eV": 1.23, "largest_move_of_a_slab_atom_Å": 0.27, "wavenumbers_cm-1": "43 53 63 73 181 196 216 230 233 256 274 354 368 393 503 513 790 893 904 921 1077 1131 1153 1297 1316 1351 1367 1426 1428 1440 1450 1810 2839 2929 2934 2999 3001 3011 3018", "structure_Å": "Al1 0.00 0.00 1.11; C2 0.47 -3.65 3.28; H3 0.52 -4.42 4.06; H4 -0.39 -3.88 2.63; H5 0.31 -2.67 3.75; C6 1.76 -3.65 2.48; H7 1.89 -4.63 1.97; C8 2.99 -3.35 3.32; H9 3.09 -4.11 4.11; H10 3.90 -3.38 2.71; H11 2.90 -2.36 3.79; O12 1.66 -2.64 1.42; H13 -0.54 -0.08 2.61; Ti(s) 1.52 -0.04 -1.23; Al(s) -1.22 -0.01 -1.29; Al(s) 0.24 -2.44 0.12; Al(s) 0.20 2.31 -0.03; Al(s) 2.96 -2.24 0.10"}}, "doubts": ["Some of these results are doubtful; see the notes after them."], "notes_on_the_results": {"doubts": ["On a rigid slab the saddle has no imaginary mode, so its lowest one is left out of the rates."]}, "run_times": ["a search for a fragment's poses with the learned potential PET-MAD (97 atoms): 600 s on 16 vCPUs (AMD EPYC).", "a search for a step's saddles with the learned potential PET-MAD (97 atoms): 963 s on 16 vCPUs (Intel Xeon).", "rev-vdW-DF2 search for a saddle and its ends in our DFT code, with the learned potential PET-MAD choosing the steps (97 atoms): 509 s on 16 vCPUs (AMD EPYC).", "rev-vdW-DF2 relaxation of a slab in our DFT code (84 atoms): 22 s on 16 vCPUs (AMD EPYC).", "rev-vdW-DF2 single point on a slab in our DFT code, with a search for lower electronic states, 3 runs (84 to 97 atoms): 16 to 228 s each on 16 vCPUs (AMD EPYC).", "r²SCAN+rVV10 single point on a slab in our DFT code, with a search for lower electronic states, 2 runs (84 to 97 atoms): 87 to 174 s each on 16 vCPUs (AMD EPYC).", "optB88-vdW single point on a slab in our DFT code, with a search for lower electronic states, 2 runs (84 to 97 atoms): 23 to 38 s each on 16 vCPUs (AMD EPYC).", "RPBE single point on a slab in our DFT code, with a search for lower electronic states, 2 runs (84 to 97 atoms): 21 to 52 s each on 16 vCPUs (AMD EPYC, Intel Xeon).", "searches for saddles and their ends with a learned potential, and not DFT (97 atoms): 26 s on one shared H100.", "rev-vdW-DF2 force constants of an adsorbate by finite differences in our DFT code, 3 runs (97 atoms): 370 to 990 s each on 16 vCPUs (AMD EPYC, Intel Xeon)."]}